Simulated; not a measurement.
{"formula": "Zr3Zn2Al", "space_group": "P4/mmm", "property": "optical response and colour of a metal", "method": {"name": "r²SCAN", "program": "dft", "known_error": "In our tests on 21 metals, its reflectance near 633 nm missed the measured one by 4 percentage points in the median, but by 19 to 28 in copper, TiN and AuAl₂, and in an earlier test by 38 in VN."}, "notes": ["The spectrum is that of independent particles, without local fields or spin–orbit coupling. The free electrons' damping isn't calculated, but taken as 0.1 eV. The transitions between bands are smeared by 0.1 eV, and their lifetimes, which would smooth peaks and dips, are left out.", "A reflectance is a flat surface's at normal incidence, and the colour is that of its mirror reflection in daylight. They and ε are means over polarisations. The film is free-standing and has that mean ε, and the sunlight is AM1.5G. The sphere is far smaller than the wavelength, and a value for a range is a mean over photon energy.", "The lowest plasmon is taken as the first energy at which ε₁ rises through zero with an ε₂ under 2, or under 5 if that zero is sharp. The strongest peak of energy loss can lie far higher. Over 8 eV ε₁ often grazes zero, so the plasmon can be many eV wide, and another zero could have counted. Its energy hasn't been tested against measurement."], "structure": {"cell": {"a": 3.094, "c": 11.661}, "sites": [["Zr", "1a", 0, 0, 0], ["Zr", "2g", 0, 0, 0.3279], ["Zn", "2h", 0.5, 0.5, 0.1627], ["Al", "1d", 0.5, 0.5, 0.5]], "relaxed_in": "r²SCAN", "starting_structure": "a calculated one from the Alexandria database"}, "values": {"unscreened_plasma_energy_of_free_electrons_eV": 3.66, "least_unscreened_plasma_energy_over_polarisations_eV": 2.94, "polarisation_of_plasmon_and_onset": "across c", "lowest_plasmon_eV": 15.69, "interband_onset_eV": null, "reflectance_percent": {"450 nm": 51, "550 nm": 51, "633 nm": 53, "650 nm": 53}, "permittivity_at_633_nm": {"ε1": -0.31, "ε2": 20}, "interband_ε2": {"0.5 eV": 62, "0.75 eV": 45, "1 eV": 29, "1.25 eV": 25, "1.5 eV": 24, "2 eV": 19, "3 eV": 15, "5 eV": 8.9}, "plasmonic_quality_−ε1/ε2_at_633_nm": 0.02, "colour_CIELAB": {"L*": 77, "a*": 2, "b*": 0, "C*": 2}, "sunlight_absorbed_by_an_opaque_piece_percent": 43, "daylight_through_a_10_nm_film_percent": 26, "width_of_hyperbolic_range_eV": 0.0, "absorption_of_a_small_sphere_in_water_um2_per_um3": {"400 to 700 nm": 15, "700 to 1350 nm": 5.7}, "mean_interband_ε2_from_800_to_2500_nm": 35}, "ground_state": {"method": "r²SCAN", "program": "dft", "energy_above_hull_meV_per_atom": 52, "magnetic_order": "none"}, "notes_on_the_results": {"notes": ["The free electrons' plasma energy is 3.66 eV (4.0 across c and 2.9 along c). The plasmon is given for light polarised across c, where the crystal conducts best. That polarisation's ε₁ first rises through zero at 1.82 eV, but with an ε₂ of 18 that is too damped to count as a plasmon. The lowest zero that is sharp, or has little loss, is the plasmon at 15.69 eV.", "Up to 8 eV, the mean ε₂ of the transitions between bands has a local peak of 8.5 at 7.3 eV. For light polarised across c, the ε₂ of the transitions between bands is already over 1 at 0.3 eV, the lowest energy that is looked at, so no onset is given. A clear window, in which it stays under 1 just above the plasmon, is looked for only where the plasmon lies under 5 eV.", "At 633 nm, by axis, ε is 1.5 + 18i across c and −4.0 + 23i along c. Depending on the polarisation, it reflects 50% across c and 59% along c, a contrast of 9 points.", "The absorption of a small sphere of it in water has no strong, clear peak between 0.5 and 5 eV, but rises to 57 μm² per μm³ by 5 eV. The sphere's plasmon needs ε₁ near −3.5 and a small ε₂.", "From 5.82 eV to 7.26 eV, ε₁ is negative for one polarisation and positive for another, and that is the widest of several such stretches. But to count as hyperbolic it has to be larger in size than ε₂ in both, and no such range is 0.05 eV wide. Within that stretch it comes nearest at 6.96 eV, where ε is −2.1 + 6.8i across c and 1.6 + 7.5i along c."]}, "run_times": {"this_property": ["r²SCAN single point with independent-particle optics (6 atoms, 512 k-points, 128-point k-mesh for the optics, 83 bands, k·p interpolation between the k-points): 36 s on 4 vCPUs (AMD EPYC)."]}}